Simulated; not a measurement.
{"formula": "Gd3CuO6", "space_group": "P-1", "property": "electric field gradients and quadrupole couplings", "method": {"name": "r²SCAN", "program": "dft", "known_error": "In our tests on 74 crystals, none a known magnet or with a U, 83 quadrupole couplings lay typically 10% from the measured ones, but small ones can be far off, and in four salts with nearly degenerate d orbitals Fe's Mössbauer splittings were mostly 1.6 to 3 times too large."}, "notes": ["The gradients are for atoms at rest. Vzz is the tensor's principal value of largest size. A coupling is the size of eQVzz/h, for the isotope's tabulated quadrupole moment Q (Stone, IAEA, INDC(NDS)-0833, 2021). A site's number counts its element's sites in the structure's order.", "Spin–orbit coupling is left out, which can move the gradients at and beside Gd. In our tests it moved some heavy elements' by next to nothing, and Bi's in Bi₂Se₃ by over half.", "The gradient at Gd1 and Gd2 is less sure than the known error says: in our tests on three metals, Gd's was 0.4 to 1.6 times the measured one.", "The gradients are those of the magnetic state, whose order, uneven filling of the orbitals or slight distortion can give a site a gradient or an asymmetry that the structure's symmetry forbids. Where it makes a site's atoms differ, the largest is given. An NQR line leaves out the hyperfine field of that order, which would split it.", "The remaining notes are on the crystal's structure and ground state.", "r²SCAN can choose the wrong magnetic order, or give one to a crystal that really has none."], "values": {"sites": {"Gd1": {"Vzz_1e21_V_per_m2": 28.1, "asymmetry": 0.4, "isotope": "155Gd", "quadrupole_coupling_size_MHz": 864, "highest_NQR_line_MHz": 444}, "Gd2": {"Vzz_1e21_V_per_m2": -9.36, "asymmetry": 0.69, "isotope": "155Gd", "quadrupole_coupling_size_MHz": 287, "highest_NQR_line_MHz": 155}, "Cu": {"Vzz_1e21_V_per_m2": -12.0, "asymmetry": 0.15, "Vzz_axis": "at 89° to its shortest bond (to O)", "isotope": "63Cu", "quadrupole_coupling_size_MHz": 63.6, "highest_NQR_line_MHz": 31.9}, "O1": {"Vzz_1e21_V_per_m2": 11.2, "asymmetry": 0.17, "isotope": "17O", "quadrupole_coupling_size_MHz": 6.92, "highest_NQR_line_MHz": 2.06}, "O2": {"Vzz_1e21_V_per_m2": 11.4, "asymmetry": 0.29, "isotope": "17O", "quadrupole_coupling_size_MHz": 7.04, "highest_NQR_line_MHz": 2.08}, "O3": {"Vzz_1e21_V_per_m2": -1.67, "asymmetry": 0.78, "isotope": "17O", "quadrupole_coupling_size_MHz": 1.03, "highest_NQR_line_MHz": 0.283}}}, "structure": {"cell": {"a": 3.682, "b": 5.452, "c": 6.824, "alpha": 91.61, "beta": 102.54, "gamma": 91.09}, "sites": [["Gd", "1a", 0, 0, 0], ["Gd", "2i", 0.3907, 0.4715, 0.728], ["Cu", "1b", 0, 0, 0.5], ["O", "2i", 0.1238, 0.796, 0.308], ["O", "2i", 0.1424, 0.2783, 0.3778], ["O", "2i", 0.4861, 0.7436, 0.9848]], "relaxed_in": "r²SCAN", "starting_structure": "a calculated one, made by putting other elements into a structure from the Materials Project or the Crystallography Open Database and relaxing it with the learned potential PET-OMat"}, "ground_state": {"method": "r²SCAN", "program": "dft", "energy_above_hull_meV_per_atom": 14, "magnetic_order": "antiferromagnetic"}, "notes_on_the_results": {"notes": ["By Löwdin's projections, Cu's d orbitals hold 9.16 electrons, and dxy + dx²−y² − (dxz + dyz)/2 − dz² is −0.68, with z along the axis of Vzz. These counts move charge from anions to cations, so they compare only between sites with like neighbours, and to about 0.03 electron. A positive imbalance makes Vzz more positive, but uneven p orbitals, which aren't counted, often outweigh it.", "The remaining notes are on the crystal's structure and ground state.", "At its size, the gap in r²SCAN is typically 20 to 40% too narrow, by our tests, and can be under half the real one."]}, "run_times": {"this_property": ["r²SCAN single point with electric field gradients (20 atoms, 150 k-points, spin-polarised): 33 s on 16 vCPUs (AMD EPYC).", "r²SCAN single point (20 atoms, 150 k-points, spin-polarised): 81 s on 16 vCPUs (AMD EPYC).", "Together these used 30 vCPU-minutes."]}}